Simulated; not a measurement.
{"formula": "C4H6O2N2", "space_group": "Pc", "property": "refractive index and optical absorption", "method": {"name": "r²SCAN+rVV10 by independent particles, moved to HSE06's gap, without excitons, local fields, phonons or spin–orbit coupling", "program": "dft", "known_error": "In our tests on three crystals of molecules or rare-gas atoms the refractive index was 6 to 9% too high, partly because their relaxed cells are denser than the measured ones."}, "notes": ["Local fields, which are strong in a molecule or a molecular ion, would lower the index most along its bonds, and can halve the birefringence, though they hardly changed a carbonate's.", "The onsets rest on HSE06's gap, which is too narrow in such crystals, and leave out excitons, which lower a real edge and so take back much of that error, or reverse it. In our two tests, that gap lay 0.3 and 0.4 eV above the measured edge of absorption.", "Coordinates of k are in the reciprocal axes of the conventional cell.", "The remaining notes are on the crystal's structure and ground state.", "In a crystal of molecules, the gap in r²SCAN+rVV10 was typically 35 to 45% narrower than by G₀W₀ in our tests."], "structure": {"cell": {"a": 7.848, "b": 3.842, "c": 10.323, "beta": 125.36}, "sites": [["C", "2a", 0, 0.0243, 0], ["C", "2a", 0.334, 0.0505, 0.0363], ["C", "2a", 0.4507, 0.1719, 0.9662], ["C", "2a", 0.6535, 0.3244, 0.0909], ["H", "2a", 0.0522, 0.1373, 0.1144], ["H", "2a", 0.0714, 0.2791, 0.8533], ["H", "2a", 0.3493, 0.3202, 0.7555], ["H", "2a", 0.4835, 0.0686, 0.4266], ["H", "2a", 0.8421, 0.1122, 0.909], ["H", "2a", 0.9992, 0.2583, 0.509], ["O", "2a", 0.334, 0.404, 0.8395], ["O", "2a", 0.4299, 0.1251, 0.6601], ["N", "2a", 0.1343, 0.1326, 0.9532], ["N", "2a", 0.8123, 0.4567, 0.1793]], "relaxed_in": "r²SCAN+rVV10", "starting_structure": "a measured one from the Crystallography Open Database"}, "values": {"refractive_index_at_long_wavelengths": 1.6, "electronic_permittivity": 2.56, "refractive_index_at_589_nm": 1.62, "refractive_index_at_589_nm_by_polarisation": {"along b": 1.55, "at 11° from c": 1.55, "at 46° from a": 1.74}, "birefringence_at_long_wavelengths": 0.177, "birefringence_at_589_nm": 0.189, "abbe_number": 54, "onset_of_direct_absorption_at_1_per_μm_eV": 6.81, "onset_above_band_gap_eV": 0.33, "onset_of_direct_absorption_at_10_per_μm_eV": 6.89, "direct_absorption_at_589_nm_per_μm": 0, "efficiency_of_an_ideal_solar_cell_0.5_μm_thick_by_direct_absorption_percent": 0.0}, "ground_state": {"method": "r²SCAN+rVV10", "program": "dft", "energy_above_hull_meV_per_atom": 248, "magnetic_order": "none"}, "notes_on_the_results": {"notes": ["Every transition is moved up by 1.31 eV, which makes the least direct gap 6.76 eV, as in HSE06. The band gap in HSE06 is 6.48 eV, and without phonons nothing is absorbed between the two.", "The transition across r²SCAN+rVV10's least direct gap, at a point near k = (0.28, 0, 0.02), is weak: its Kane energy 2|p|²/m is 0.06 eV, as a mean over polarisations. The first transition at that point whose mean Kane energy is 1 eV or more lies 2.45 eV higher.", "Some polarisation reaches 1 per μm at 6.78 eV, and at 6.86 eV all of them do, a spread of 0.08 eV. The first polarisation lies at 10° from a and the last along b, 90° apart.", "Up to 14 eV, the mean ε₂, smoothed by 0.1 eV, has peaks of 2.8 at 7.1 eV, 1.6 at 8.0 eV and 3.7 at 9.5 eV.", "The remaining notes are on the crystal's structure and ground state.", "Its volume ends 6% smaller than in the measured structure from which it began. The calculation leaves out thermal and zero-point expansion.", "Another structure of this formula, a measured one (COD 2014742) in space group P2_1/c, made of separate C₄H₆O₂N₂ molecules whose atoms are bonded differently, lies 103 meV per atom below the crystal."]}, "run_times": {"this_property": ["HSE06 single point with band energies (28 atoms, 30 k-points, bands at 9 k-points): 21 s on 16 vCPUs (AMD EPYC).", "r²SCAN+rVV10 single point with independent-particle optics (28 atoms, 72 k-points, 109 bands, k·p interpolation between the k-points): 22 s on 16 vCPUs (AMD EPYC).", "r²SCAN+rVV10 single point with independent-particle optics (28 atoms, 72 k-points, 1 k-point for the optics, 45 empty bands): 17 s on 16 vCPUs (AMD EPYC).", "Together these used 16 vCPU-minutes."]}}